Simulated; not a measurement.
{"formula": "BaTi8O16", "space_group": "I-4", "property": "magnetic ground state among collinear orders", "method": {"name": "r²SCAN+U (U = 1.4 eV on Ti)", "program": "dft", "known_error": "On oxides and halides with a U in our tests, it told rightly whether a magnet has a net moment or is an antiferromagnet in 158 of 184, missed measured ordered moments by 0.3 μB on average, and gave an order to 10 of 11 that really have none. Its competing phases and elements may have used any of our builds. Put on one zero, their energies agreed within 0.13 meV per atom in nine of ten, but about one magnetic run in fifty ended in another state."}, "notes": ["The moments are spins alone, and a site's is that within a sphere whose radius is about 0.4 of its atom's shortest bond.", "A label such as Ti2 counts that element's sites, in the structure's order.", "A U can give moments to a compound with one d electron that really has none, as it does the metal SrVO₃, and VO₂, whose ions really pair.", "With a U, an order of the d orbitals can distort a crystal far more than it really does."], "caution": "Some of these results are doubtful; see the notes after them.", "values": {"magnetic_order": "antiferromagnetic", "kind_of_order_is_decided_in_this_method": false, "net_moment_μB_per_formula_unit": 0.0, "site_moments_μB": {"Ti2": [0.06, -0.06], "Ti4": [0.55, -0.55], "Ti3": [0.04, -0.04, 0.01, -0.01]}, "list_of_orders_from_another_structure_or_filling": [{"order": "parallel spins", "energy_meV_per_magnetic_atom": 0}, {"order": "spins opposed in none of the Ti–Ti pairs at 3.06 Å, half at 3.51 Å and all at 5.39 Å", "energy_meV_per_magnetic_atom": 15.7}, {"order": "spins opposed in half of the Ti–Ti pairs at 3.06 Å, half at 3.51 Å and all at 5.39 Å", "energy_meV_per_magnetic_atom": 21}, {"order": "spins opposed in all of the Ti–Ti pairs at 3.06 Å, none at 3.51 Å and none at 5.39 Å", "energy_meV_per_magnetic_atom": 25}]}, "structure": {"cell": {"a": 14.339, "c": 5.965}, "sites": [["Ba", "2a", 0, 0, 0], ["Ba", "2c", 0, 0.5, 0.25], ["Ti", "8g", 0.0876, 0.2332, 0.5001], ["Ti", "8g", 0.0906, 0.7361, 0.7551], ["Ti", "8g", 0.0943, 0.2457, 0.0023], ["Ti", "8g", 0.095, 0.7448, 0.2469], ["O", "8g", 0.0207, 0.6773, 0.9963], ["O", "8g", 0.0229, 0.1778, 0.2453], ["O", "8g", 0.0231, 0.6806, 0.5049], ["O", "8g", 0.0249, 0.1781, 0.7543], ["O", "8g", 0.143, 0.313, 0.2532], ["O", "8g", 0.1453, 0.8182, 0.9866], ["O", "8g", 0.1483, 0.3084, 0.7457], ["O", "8g", 0.1492, 0.812, 0.5129]], "relaxed_in": "r²SCAN+U (U = 1.4 eV on Ti)", "starting_structure": "a calculated one from the Alexandria database"}, "ground_state": {"method": "r²SCAN+U", "program": "dft", "energy_above_hull_meV_per_atom": 4}, "notes_on_the_results": {"notes": ["By their coarse meshes of k-points, the list's energies can be several meV off.", "The runs in the list of orders had another structure, spin state or filling of the orbitals than the ground state, so their energies don't measure the coupling of its spins.", "The crystal's relaxation began in space group I4_1/a with 50 atoms in the primitive cell, and didn't keep that symmetry.", "The magnetic order is undecided, since the lowest states are too close to rank with confidence. One of them has a net moment of 2.0 μB per formula unit, and the values are for another. Spins are parallel out to 5.32 Å, and opposed in half of the Ti4–Ti4 pairs at 5.35 Å and in all at 5.96 Å.", "No state is clearly lower than this one, of those found from 11 collinear starts. The list's distances and energies, per magnetic atom, are from rougher runs with fewer k-points, on the structure to which parallel spins first relaxed. The order that ends lowest has half at 5.39 Å opposed. The comparison of the orders puts this state 0.8 meV per magnetic atom above parallel spins. That is within these runs' error. The list leaves out further states, from +29 up. The atoms that count as magnetic here are 1/4 of the Ti.", "This order ends lower than any in the list, after a relaxation that shifts atoms by up to 0.07 Å.", "Parallel spins gain 67 meV per magnetic atom in a state that another run of the search reached, and that their final run lacks. The comparison of the orders is with that run. So the difference isn't counted as a coupling of the spins, and parallel ones may lie lower still.", "The electrons with a U may settle in several states, and this is the lowest that a search found in this cell. The orbitals with a U have less symmetry than the starting structure, and the atoms were free to follow."]}}